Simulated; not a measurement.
{"formula": "AlAm2TaO6", "space_group": "I4/m", "property": "band gap", "method": {"name": "HSE06, without phonons or spin–orbit coupling", "program": "our DFT code", "known_error": "We have no test on such magnets, and in our tests on four magnetic dioxides of actinides HSE06 missed the measured gap by 0.3 eV on average."}, "notes": ["With americium this gap may depend on the code: in our one test, of its diiodide, VASP's was 0.4 eV narrower than our DFT code's.", "HSE06 with spin–orbit coupling isn't set up here for magnets.", "Spin–orbit coupling, which is left out, splits a partly filled f shell, and may change this gap markedly.", "The remaining notes are on the crystal's structure and ground state.", "Nearly all the compounds of Am from which the hull is built are copies of like elements' compounds, so a missing competing phase is likelier than usual.", "A partly filled 5f shell has several states in r²SCAN, and a calculation can end in one that is up to 0.1 eV per atom above the lowest, with another gap and another ranking of the magnetic orders. In our tests against measurement, r²SCAN bound trivalent americium too weakly, by about 0.8 eV for each Am atom, and tetravalent by 0.4. So it can make americium divalent where it really isn't.", "The ground state's moments on americium are the spins alone, without the orbital moments that spin–orbit coupling brings. In trivalent americium, the usual kind, the orbital moment cancels the spin, so americium may really have no moment.", "r²SCAN puts the filled 5f levels of americium too high and the empty ones too low, so the real gap may be much wider than r²SCAN's, as it was by 1.5 to 2 eV in our tests of three dioxides.", "The ground state's two gaps alone don't show whether spin–orbit coupling has inverted the bands.", "r²SCAN can choose the wrong magnetic order, or give one to a crystal that really has none."], "values": {"band_gap_eV": 1.31, "gap_type": "direct", "valence_top_at": "Γ", "conduction_bottom_at": "Γ", "least_direct_gap_eV": 1.31, "band_gap_with_spin_orbit_eV": null}, "structure": {"cell": {"a": 5.493, "c": 7.842}, "sites": [["Al", "2a", 0, 0, 0], ["Am", "4d", 0, 0.5, 0.25], ["Ta", "2b", 0, 0, 0.5], ["O", "4e", 0, 0, 0.2443], ["O", "8h", 0.2116, 0.2763, 0]], "relaxed_in": "r²SCAN", "starting_structure": "a guess, made by putting other elements into another crystal's structure, with its cell estimated from like compounds, by learned potentials and a fit to DFT's volumes"}, "ground_state": {"method": "r²SCAN", "program": "our DFT code", "energy_above_hull_meV_per_atom": 0, "band_gap_eV": 0.45, "band_gap_with_spin_orbit_eV": 0.06, "magnetic_order": "antiferromagnetic"}, "run_times": {"this_property": ["Our DFT code, HSE06 single point with band energies (10 atoms, 4×4×4 k-mesh, bands at 1 k-point, spin-polarised): 42 s on 16 vCPUs (Intel Xeon).", "Our DFT code, PBEsol+U single point (10 atoms, 3×3×3 k-mesh, spin-polarised): 4 s on 4 vCPUs (AMD EPYC).", "Our DFT code, HSE06 single point (10 atoms, 4×4×4 k-mesh, spin-polarised): 41 s on 16 vCPUs (Intel Xeon).", "Together these used 22 vCPU-minutes."]}}